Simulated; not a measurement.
{"formula": "Y3Sc7Rh4", "space_group": "C2/m", "property": "electric field gradients and quadrupole couplings", "method": {"name": "r²SCAN", "program": "dft", "known_error": "In our tests on 74 crystals, none a known magnet or with a U, 83 quadrupole couplings lay typically 10% from the measured ones, but small ones can be far off, and in four salts with nearly degenerate d orbitals Fe's Mössbauer splittings were mostly 1.6 to 3 times too large."}, "notes": ["The gradients are for atoms at rest. Vzz is the tensor's principal value of largest size. A coupling is the size of eQVzz/h, for the isotope's tabulated quadrupole moment Q (Stone, IAEA, INDC(NDS)-0833, 2021). A site's number counts its element's sites in the structure's order.", "The gradients are those of the magnetic state, whose order, uneven filling of the orbitals or slight distortion can give a site a gradient or an asymmetry that the structure's symmetry forbids. Where it makes a site's atoms differ, the largest is given. An NQR line leaves out the hyperfine field of that order, which would split it."], "caution": "Some of these results are doubtful; see the notes after them.", "values": {"sites": {"Y1": {"Vzz_1e21_V_per_m2": 5.25, "asymmetry": 0.33}, "Y2": {"Vzz_1e21_V_per_m2": 4.48, "asymmetry": 0.03}, "Sc1": {"Vzz_1e21_V_per_m2": -1.25, "asymmetry": 0.39, "Vzz_axis": "at 27° to its shortest bond (to Rh)", "isotope": "45Sc", "quadrupole_coupling_size_MHz": 6.65, "highest_NQR_line_MHz": 1.4}, "Sc2": {"Vzz_1e21_V_per_m2": 1.63, "asymmetry": 0.2, "Vzz_axis": "at 88° to its shortest bond (to Rh)", "isotope": "45Sc", "quadrupole_coupling_size_MHz": 8.68, "highest_NQR_line_MHz": 1.85}, "Sc3": {"Vzz_1e21_V_per_m2": -0.59, "asymmetry": 0.96, "Vzz_axis": "at 27° to its shortest bond (to Rh)", "isotope": "45Sc", "quadrupole_coupling_size_MHz": 3.13, "highest_NQR_line_MHz": 0.604}, "Sc4": {"Vzz_1e21_V_per_m2": 1.67, "asymmetry": 0.3, "Vzz_axis": "at 75° to its shortest bond (to Rh)", "isotope": "45Sc", "quadrupole_coupling_size_MHz": 8.9, "highest_NQR_line_MHz": 1.89}, "Rh1": {"Vzz_1e21_V_per_m2": 9.01, "asymmetry": 0.41}, "Rh2": {"Vzz_1e21_V_per_m2": -14.1, "asymmetry": 0.53}}}, "structure": {"cell": {"a": 17.61, "b": 3.86, "c": 10.822, "beta": 121.89}, "sites": [["Y", "2a", 0, 0, 0], ["Y", "4i", 0.3163, 0, 0.3118], ["Sc", "2c", 0, 0, 0.5], ["Sc", "4i", 0.168, 0, 0.4085], ["Sc", "4i", 0.318, 0, 0.9764], ["Sc", "4i", 0.4943, 0, 0.7242], ["Rh", "4i", 0.119, 0, 0.8248], ["Rh", "4i", 0.3533, 0, 0.7678]], "relaxed_in": "r²SCAN", "starting_structure": "a calculated one from the Alexandria database"}, "ground_state": {"method": "r²SCAN", "program": "dft", "energy_above_hull_meV_per_atom": 83, "magnetic_order": "antiferromagnetic", "kind_of_order_is_decided_in_this_method": false}, "notes_on_the_results": {"notes": ["At Y1, Y2, Rh1 and Rh2, a coarser mesh of k-points may change the gradient by up to a quarter, or by 0.04 × 10²¹ V/m² where it is small.", "Where the asymmetry is near 1, Vzz's sign and axis say little.", "The remaining notes are on the crystal's structure and ground state.", "The magnetic order is undecided, since the lowest states are too close to rank with confidence. DFT often gives a metal weak moments that the real one lacks, so this one's may not be real."]}, "run_times": {"this_property": ["r²SCAN single point with electric field gradients, 2 runs (28 atoms, spin-polarised): 3.9 min (225 k-points) and 4.5 min (96 k-points) on 16 vCPUs."]}}